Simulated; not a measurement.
{"formula": "Ba4Ru3O10", "space_group": "Cmce", "property": "the elastic constants, and the bulk, shear and Young's moduli", "method": {"name": "small strains, starting from the crystal as relaxed in rev-vdW-DF2", "program": "VASP 6.6.1", "run_in": "rev-vdW-DF2", "as_run": ["VASP strained the relaxed crystal, in rev-vdW-DF2."], "in_general": "The cell is strained slightly along each independent direction, its atoms are relaxed, and the elastic constants are read from the stresses, in the ground state's own method and magnetic order. The moduli are Hill's means for a dense polycrystal at 0 K. They say how a perfect crystal gives at first, and nothing of when it yields or breaks. Our DFT code, VASP or ABINIT gives the forces and stresses, and our own scripts fit the constants to them. Outside our DFT code they also relax the atoms, and they correct VASP's stress for its cutoff.", "caveats": ["The ground state's runs didn't search the filling of the open d or f shell, so a state of lower energy, perhaps with a gap, may have been missed."]}, "notes": ["VASP strained the relaxed crystal, in rev-vdW-DF2."], "caution": "Some of these results are doubtful; see the notes after them.", "structure": {"cell": {"a": 5.757, "b": 13.27, "c": 13.058}, "sites": [["Ba", "8f", 0, 0.0357, 0.3617], ["Ba", "8f", 0, 0.2385, 0.111], ["Ru", "4a", 0, 0, 0], ["Ru", "8f", 0, 0.1244, 0.85], ["O", "8e", 0.25, 0.3764, 0.25], ["O", "8f", 0, 0.0348, 0.1532], ["O", "8f", 0, 0.2297, 0.3537], ["O", "16g", 0.2302, 0.1111, 0.9653]], "relaxed_in": "rev-vdW-DF2", "starting_structure": "a calculated one from the Materials Project"}, "values": {"bulk_modulus_in_GPa": 108, "shear_modulus_in_GPa": 46, "Young's_modulus_in_GPa": 121}, "notes_on_the_results": {"notes": ["Elastic constants in GPa (atoms relaxed under strains of about 2%, x along a and y in the plane of a and b): C₁₁ = 178, C₁₂ = 75.5, C₁₃ = 70.0, C₂₂ = 183, C₂₃ = 79.5, C₃₃ = 162, C₄₄ = 49.0, C₅₅ = 40.0, C₆₆ = 42.9.", "A polycrystal, by Hill's mean: bulk modulus 108 GPa, shear modulus 46.0 GPa, Young's modulus 121 GPa, Poisson's ratio 0.31.", "A strain moves atoms by up to 0.09 Å, so a constant may depend on the strain's size."]}, "run_times": {"this_calculation": ["The learned potential PET-OMat, finite-difference Hessian to precondition DFT's relaxation, 7 runs (34 atoms): 14 to 18 s each on 4 vCPUs (AMD EPYC), summing to 1.9 min.", "VASP, rev-vdW-DF2 relaxation in a fixed cell for the elastic constants, 7 runs (34 atoms, 500 k-points, spin-polarised): from 73 min (2 steps) to 12 h (7 steps) on 32 vCPUs (AMD EPYC), summing to 52 h.", "VASP, rev-vdW-DF2 single point for the elastic constants (34 atoms, 500 k-points, spin-polarised): 62 min on 32 vCPUs (AMD EPYC).", "Together these used 1711 vCPU-hours."]}}